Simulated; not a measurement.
{"formula": "Y3PtZn2", "space_group": "P-3m1", "property": "relaxed structure and formation energy", "method": {"name": "r²SCAN", "program": "dft", "known_error": "On alloys and other crystals with few anions or none in our tests, it missed measured formation enthalpies by 0.05 eV per atom and volumes by 1.5% on average. Its competing phases and elements may have used any of our builds. Put on one zero, their energies agreed within 0.13 meV per atom in nine of ten, but about one magnetic run in fifty ended in another state."}, "notes": ["A learned potential took the relaxation's first steps, and DFT finished it. No distortion of lower symmetry was looked for, except any that an order of spins or orbitals brings, so the crystal may be unstable against one.", "The values with spin–orbit coupling rest on a further run, with no atom moved. All the others leave it out.", "The hull is built from a list of measured and predicted phases of these elements, in the same method. Most of those were relaxed by a learned potential and then loosely by DFT, which in a few left the potential's cell as it was.", "In our tests the cohesive energies of 22 transition metals missed by 0.4 eV per atom on average, and a compound carries its elements' errors in proportion.", "The states at the Fermi level are averaged over about 0.1 eV.", "A label such as Y1 counts that element's sites, in the structure's order.", "The formation energy is relative to hcp Y (ferromagnetic in r²SCAN, unlike the real metal; the moments lower that metal by about 40 meV per Y atom), fcc Pt and hcp Zn.", "Our list of phases has no other structure of this formula, so none was compared."], "structure": {"cell": {"a": 4.974, "c": 6.142}, "sites": [["Y", "1a", 0, 0, 0], ["Y", "2d", "1/3", "2/3", 0.3455], ["Pt", "1b", 0, 0, 0.5], ["Zn", "2d", "1/3", "2/3", 0.8562]], "relaxed_in": "r²SCAN", "before_relaxation": {"source": "a calculated one from the Alexandria database", "space_group": "P-3m1", "cell": {"a": 5.008, "c": 6.163}, "sites": [["Y", "1a", 0, 0, 0], ["Y", "2d", "1/3", "2/3", 0.3442], ["Pt", "1b", 0, 0, 0.5], ["Zn", "2d", "1/3", "2/3", 0.8551]]}}, "values": {"formation_energy_eV_per_atom": -0.703, "energy_above_hull_meV_per_atom": 22, "cohesive_energy_eV_per_atom": 4.2, "band_gap_eV": 0.0, "states_at_fermi_level_per_eV_per_atom": 0.54, "unenhanced_sommerfeld_coefficient_mJ_per_K2_per_mol_of_atoms": 1.27, "density_g_per_cm3": 7.48, "volume_Å3_per_atom": 21.94, "magnetic_order": "none", "formation_energy_with_spin_orbit_eV_per_atom": -0.696, "band_gap_with_spin_orbit_eV": 0.0, "states_at_fermi_level_with_spin_orbit_per_eV_per_atom": 0.56, "dimensions_of_bonding": 3, "is_polar": false, "nearest_neighbours_Å": {"Y–Zn": 3.0, "Y–Pt": 3.02}, "neighbours": {"Y1": "6 Zn at 3.00 Å, 2 Pt at 3.07 Å and 6 Y at 3.57 Å", "Y2": "5 Zn (1 at 3.01, 3 at 3.13 and 1 at 3.14 Å), 3 Pt at 3.02 Å and 6 Y (3 at 3.44 and 3 at 3.57 Å)", "Pt": "8 Y (6 at 3.02 and 2 at 3.07 Å) [cube]", "Zn": "8 Y at 3.00 to 3.14 Å"}, "shortest_distances_of_other_pairs_Å": {"Zn–Zn": 3.37, "Pt–Zn": 3.61}, "lowest_mixture_of_other_formulas": [{"formula": "Y2Pt", "space_group": "Pnma", "share_of_atoms": 0.5, "formation_energy_eV_per_atom": -0.998, "structure_is_from": "the Materials Project"}, {"formula": "YZn2", "space_group": "Imma", "share_of_atoms": 0.5, "formation_energy_eV_per_atom": -0.453, "structure_is_by_analogy": true}], "energy_above_that_mixture_meV_per_atom": 22}, "notes_on_the_results": {"notes": ["The relaxed crystal is itself among the listed phases, one from Alexandria.", "No lower state came from starting with parallel spins."]}, "run_times": {"relaxation_and_ground_state": ["The learned potential PET-MAD, first guess at the structure, which DFT may not use (6 atoms): 11 s on 4 vCPUs (AMD EPYC).", "r²SCAN single point, 5 runs (6 atoms): from 9 s (288 k-points, light settings) to 17 s (800 k-points) on 4 vCPUs (Intel Xeon), summing to 66 s.", "r²SCAN relaxation (6 atoms, 288 k-points, 4 steps): 17 s on 4 vCPUs (Intel Xeon).", "r²SCAN single point with band energies (6 atoms, 448 k-points, bands at 195 k-points): 23 s on 4 vCPUs (Intel Xeon).", "r²SCAN single point with density of states (6 atoms, 144 k-points, 1,152-point k-mesh for the density of states): 14 s on 4 vCPUs (Intel Xeon).", "r²SCAN+SOC single point with density of states (6 atoms, 144 k-points, 1,152-point k-mesh for the density of states): 12 s on 16 vCPUs (AMD EPYC).", "Together these used 12 vCPU-minutes."]}}